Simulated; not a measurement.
{"formula": "Ba3Er2Cu2PtO10", "space_group": "C2/m", "property": "effective masses", "method": {"name": "r²SCAN without spin–orbit coupling or phonons, as the bare bands' conductivity masses, averaged over each edge's carriers at 300 K", "program": "Our DFT code and BoltzTraP2 26.3.1", "known_error": "We have no test on magnets or on bands as narrow as its electrons' and holes', whose masses depend strongly on the functional, and whose real carriers often hop as small polarons."}, "notes": ["A carrier's mass is the harmonic mean over directions.", "The distance to the next band is the least at one k-point, among the states within 0.1 eV of the edge.", "Spin–orbit coupling on its heavy atoms can change the masses markedly.", "Real 4f levels, which are left out, can lie within the gap, and then take the place of a band edge.", "The moments are held in their order, which a real crystal may have lost at 300 K. Another order, even of nearly the same energy, can halve or double a heavy mass.", "Values are capped at 50 mₑ. A heavier mass is only rough, and the interpolation's noise can make it far too light.", "Coordinates of k are in the reciprocal axes of the conventional cell.", "The remaining notes are on the crystal's structure and ground state.", "Er is calculated as trivalent, with its 4f electrons held in the core, so their moment and levels are left out. Its PAW file is pslibrary's, regenerated with an added f projector that was set by agreement with VASP.", "The ground state's values with spin–orbit coupling are our DFT code's without it, plus the changes that VASP finds in r²SCAN, since our DFT code can't add it with our PAW files that hold 4f electrons in the core.", "r²SCAN can choose the wrong magnetic order, or give one to a crystal that really has none."], "caution": "Some of these results are doubtful; see the notes after them.", "values": {"electron_mass_mₑ": 28, "electron_masses_by_direction_mₑ": {"along b": 17, "along a": 20, "normal to the ab plane": "over 50"}, "electron_density_of_states_mass_mₑ": 23, "effective_density_of_conduction_states_at_300_K_per_cm3": 2.7e+21, "conduction_bottom_at": "near k = (0.95, 0.35, −0.06)", "distance_to_the_next_conduction_band_of_its_spin_eV": 1.18, "hole_mass_mₑ": 6.8, "hole_masses_by_direction_mₑ": {"at 14° from a": 5.0, "along b": 5.0, "at 14° from the normal to the ab plane": 24}, "hole_density_of_states_mass_mₑ": 5.9, "effective_density_of_valence_states_at_300_K_per_cm3": 3.6e+20, "valence_top_at": "Γ", "distance_to_the_next_valence_band_of_its_spin_eV": 0.09}, "structure": {"cell": {"a": 12.417, "b": 5.8, "c": 7.363, "beta": 105.68}, "sites": [["Ba", "2a", 0, 0, 0], ["Ba", "4i", 0.1528, 0, 0.5397], ["Er", "4i", 0.3107, 0, 0.1255], ["Cu", "4i", 0.4104, 0, 0.8004], ["Pt", "2d", 0, 0.5, 0.5], ["O", "4i", 0.3326, 0, 0.4491], ["O", "8j", 0.0183, 0.281, 0.7206], ["O", "8j", 0.184, 0.2714, 0.1262]], "relaxed_in": "r²SCAN", "starting_structure": "a calculated one from the Materials Project"}, "ground_state": {"method": "r²SCAN", "program": "our DFT code", "energy_above_hull_meV_per_atom": 0, "magnetic_order_without_4f_moments": "antiferromagnetic"}, "notes_on_the_results": {"notes": ["Electrons, whose edge lies at a point near k = (0.95, 0.35, −0.06): 17.3 mₑ along b, 19.8 along a and 1800 normal to the ab plane, with a harmonic mean of 27.5. Their density-of-states mass, with all bands and valleys, is 22.8 mₑ. At the edge's own wavevector, the next band of its spin lies 1.67 eV higher. Among the states within 0.1 eV of the edge, that vertical distance falls to about 1.18 eV.", "The gap of these bands, 1.48 eV, is well under HSE06's, 3.46, but HSE06 can overstate the gaps of such compounds, so either may be the nearer.", "The remaining notes are on the crystal's structure and ground state.", "Without a U, the gap in r²SCAN of a compound with moments on an open d shell can be several times too narrow."]}, "run_times": {"this_property": ["Our DFT code, r²SCAN single point with band energies, 5 runs (18 atoms, 180 k-points, spin-polarised): from 34 s (bands at 1 k-point) to 1.8 min (bands at 320 k-points) on 16 vCPUs (AMD EPYC), summing to 5.5 min.", "BoltzTraP2, band interpolation and Boltzmann transport (18 atoms, 8 bands, 133 irreducible k-points): 5 s on 4 vCPUs (AMD EPYC).", "Together these used 88 vCPU-minutes."]}}